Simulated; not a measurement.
{"material": "amorphous SiO₂/largely crystalline HfO₂ with an oxide layer of 75% Zr and 25% Ti", "family": "dipole layers between amorphous silica and largely crystalline hafnia", "design": {"dopant": "Zr", "codopant": "Ti", "share": 25}, "added_cations_1e14_per_cm2": {"Ti": 1.81, "Zr": 5.44}, "method": "Learned potentials made this structure. NEP89 quenched the two films, and PET-MAD relaxed them, and then, with every mass set to 25 u, melted the middle of the stack at 5000 K, held it at 3200 K for 4.5 ps, cooled it to 1400 K in 9 ps and then to 100 K, and relaxed it. r²SCAN at 500 eV (PAW, Γ point, dipole correction) then relaxed it for up to 12 steps, towards 0.12 eV/Å. Atoms tagged 0 stayed where the potentials put them, and those tagged 2 moved as one body. The undoped stacks' and crystalline oxides' values were calculated beforehand in the DFT code, with the same PAW files. A threshold shift is the vacuum step of a blank, which is the same stack with a layer of HfO₂, less this stack's.", "check_against_measurements": "This method missed its check: for six elements, differences between mean shifts were 0.32 V off, where 0.25 was allowed and predicting no change gives 0.44. That supports a large change's direction, and not its size. The other quantities are unchecked. Measured with Ti alone, in other stacks: about +0.25 V for 1 nm of its oxide (Maeng et al., Applied Physics Letters 96, 082905, 2010). No measured shift was compared for Zr.", "limits": "There is no silicon channel, gate metal or fixed charge, and the layer was put at the interface by hand. The potentials have no explicit long-range electrostatics. PET-MAD's energies favour large dipoles more than r²SCAN's do, so it probably exaggerates differences between layers. The slab's free faces can set its gap. The melt's height is fixed by an assumed volume for each oxide, which the added thickness mostly repeats.", "note": "This is one small glass. Its step scatters from glass to glass by 0.6 to 1.2 V, depending on the layer, so only the mean of many is a prediction. A state's shares are as the DFT code divides it among the atoms, and another division would give other shares.", "zero_of_the_shifts": "The blank only adds HfO₂ to HfO₂, which should shift nothing, yet its vacuum step lies 0.26 ± 0.05 V from that of the stack with no layer, for an unknown cause. So the zero of these shifts is unsure by about that much, and those from the blank were mostly more negative than the measured ones. This layer's mean shift is negative from the blank and positive from the stack with no layer, so the calculation doesn't show which way it moves a threshold.", "threshold_shift_of_all_cells_V": {"mean": -0.047, "standard_error": 0.061, "cells": 127, "mean_from_the_stack_with_no_layer": 0.218}, "r2SCAN": {"vacuum_step_hafnia_less_silica_eV": -1.195, "slab_gap_eV": 3.414, "highest_filled_state_shares": {"O": 0.95, "Si": 0.0, "Hf": 0.04, "Zr": 0.01, "Ti": 0.0}, "lowest_empty_state_shares": {"O": 0.24, "Si": 0.01, "Hf": 0.02, "Zr": 0.09, "Ti": 0.64}, "threshold_shift_V": -0.424, "largest_force_left_eV_per_angstrom": 1.192, "dopants": {"Ti": {"effective_coordination_number": 4.35, "oxygen_bond_angstrom": 1.871, "share_of_its_oxygens_on_Si": 0.3, "share_of_its_oxygens_on_Hf": 0.4}, "Zr": {"effective_coordination_number": 5.53, "oxygen_bond_angstrom": 2.098, "share_of_its_oxygens_on_Si": 0.29, "share_of_its_oxygens_on_Hf": 0.54}}, "Si_O_Si_bridges": 44, "oxygens_on_one_Si": 9, "O_O_bonds": 0}, "structure_from_the_learned_potentials": {"cell_angstrom": [10.5, 10.5, 29.0], "elements": "O O O O O O Si Si O Si Si O Si Si O O O Si O O O O O Si O Si O O O O O O Si O O Si Si Si O Si O O O O Si O O O Si O O Si Si Si O Si O O O Si O Si O O O Si O O O Si O O O Hf O Hf O O Hf O O O O O Hf Hf O O O O O O Hf O Hf O O O O Hf O O O O O O Hf Hf Hf Hf O O Hf O O O Hf Hf O O O Hf O O O Hf Hf Hf O Hf O O O Hf Hf O O Hf O O O O O Hf O Zr O Zr Zr O O Zr O Zr Zr O Ti O O O O O O O O O Ti O", "tags": "010010110101110000001111100001100101110110010101000011100010001111111111211221122212122212112112111122211112121122222122212122222121121112112111111111111111111111111111", "positions_angstrom": [[6.141, 8.973, 7.336], [0.822, 5.774, 11.402], [9.391, 1.949, 9.096], [10.166, 5.298, 6.29], [1.02, 7.804, 9.898], [6.963, 2.756, 8.449], [8.342, 3.202, 9.221], [10.29, 0.443, 14.518], [1.742, 6.793, 5.518], [4.284, 8.767, 10.561], [8.683, 5.002, 6.896], [8.629, 0.424, 11.164], [8.783, 3.943, 12.192], [4.901, 1.92, 12.5], [5.403, 3.307, 6.491], [3.148, 7.397, 7.695], [1.824, 9.548, 8.019], [3.17, 6.574, 6.29], [3.683, 3.306, 8.469], [4.172, 9.455, 9.085], [5.612, 9.306, 11.339], [7.98, 3.462, 13.478], [9.058, 7.309, 10.593], [3.591, 3.379, 10.128], [4.447, 7.185, 10.264], [0.199, 6.823, 6.04], [8.494, 9.266, 6.612], [4.538, 7.1, 5.562], [6.724, 8.22, 5.041], [2.197, 4.205, 13.096], [4.232, 2.161, 11.027], [7.877, 6.436, 6.675], [0.592, 8.653, 8.606], [10.349, 3.499, 12.151], [10.077, 9.801, 9.09], [9.012, 0.414, 9.584], [0.128, 7.206, 11.097], [6.175, 8.831, 12.799], [7.638, 0.006, 8.85], [7.834, 6.63, 11.431], [5.007, 8.843, 13.954], [3.407, 5.007, 6.542], [8.854, 4.558, 8.47], [2.031, 3.556, 10.562], [5.357, 8.448, 5.979], [8.652, 5.54, 12.27], [4.016, 9.436, 6.321], [6.502, 1.611, 12.358], [8.147, 7.855, 5.83], [7.968, 3.675, 6.211], [6.979, 1.038, 6.503], [7.304, 10.127, 7.324], [3.231, 3.789, 14.266], [5.25, 5.839, 9.918], [7.274, 9.899, 13.314], [4.506, 4.257, 7.457], [0.11, 7.644, 7.442], [5.345, 5.358, 8.371], [7.007, 7.481, 12.524], [3.329, 9.028, 7.77], [9.567, 7.525, 5.062], [6.842, 2.643, 6.839], [8.1, 3.451, 10.794], [3.545, 1.787, 18.072], [3.104, 9.01, 11.674], [7.89, 0.715, 12.584], [4.438, 4.659, 10.662], [1.173, 10.436, 13.736], [6.775, 6.001, 10.398], [1.233, 4.264, 11.792], [0.155, 8.11, 12.426], [9.142, 1.11, 13.564], [10.396, 3.56, 23.957], [1.711, 6.467, 19.802], [3.219, 7.777, 19.793], [10.394, 10.25, 22.432], [5.145, 9.132, 22.145], [6.887, 5.366, 20.238], [5.171, 6.858, 19.898], [5.144, 6.41, 21.945], [5.145, 3.88, 22.136], [6.893, 3.561, 23.955], [10.471, 2.454, 20.092], [8.644, 9.135, 22.139], [4.991, 1.157, 19.633], [6.894, 4.999, 22.426], [10.397, 6.366, 23.897], [10.392, 1.117, 23.909], [6.883, 0.286, 20.166], [1.644, 9.13, 22.14], [5.146, 8.435, 18.555], [3.385, 10.494, 20.199], [1.644, 7.658, 23.529], [1.594, 10.344, 18.134], [2.123, 1.37, 16.576], [8.646, 3.885, 22.143], [0.012, 5.158, 20.204], [8.692, 5.318, 18.469], [2.785, 2.551, 15.173], [8.652, 6.71, 19.891], [5.152, 1.159, 21.948], [8.645, 6.412, 21.943], [3.392, 8.806, 23.959], [1.415, 7.737, 17.879], [4.924, 5.485, 18.484], [10.461, 7.753, 20.062], [6.818, 4.331, 18.28], [1.645, 2.411, 23.534], [10.436, 9.142, 18.608], [5.144, 7.659, 23.532], [3.194, 2.653, 20.33], [3.402, 10.158, 16.023], [10.397, 4.997, 22.426], [3.395, 6.363, 23.901], [1.649, 6.407, 21.943], [10.393, 8.807, 23.956], [3.394, 10.244, 22.431], [8.686, 6.158, 16.51], [6.894, 6.367, 23.9], [6.895, 8.808, 23.958], [8.646, 1.165, 21.948], [1.76, 1.36, 19.774], [1.646, 3.878, 22.139], [6.726, 6.362, 17.147], [3.396, 3.558, 23.956], [3.396, 4.996, 22.426], [8.644, 7.662, 23.528], [5.146, 2.413, 23.53], [3.397, 1.116, 23.9], [8.784, 1.249, 19.849], [1.641, 1.158, 21.951], [5.344, 3.972, 16.727], [10.473, 10.439, 20.262], [6.895, 10.25, 22.433], [10.242, 3.879, 18.612], [8.831, 10.414, 18.327], [8.92, 7.834, 17.932], [8.645, 2.412, 23.534], [2.142, 5.18, 18.218], [0.275, 1.315, 15.766], [6.899, 1.118, 23.908], [5.604, 3.035, 19.289], [5.65, 0.293, 17.822], [3.652, 3.837, 18.79], [5.894, 5.537, 14.757], [2.982, 9.599, 13.558], [3.251, 5.076, 15.302], [5.535, 10.429, 15.698], [3.279, 8.837, 17.943], [7.949, 4.227, 16.336], [1.255, 2.63, 17.997], [6.646, 3.59, 14.938], [7.076, 7.92, 19.937], [1.847, 6.253, 16.332], [7.04, 9.25, 18.232], [6.845, 9.116, 16.268], [10.447, 8.106, 14.222], [9.701, 9.522, 15.079], [4.09, 0.744, 13.277], [9.384, 6.808, 14.784], [0.072, 5.301, 16.786], [3.704, 7.234, 16.699], [6.291, 1.638, 15.266], [1.641, 7.743, 14.862], [4.67, 3.287, 13.502], [3.382, 5.274, 20.388], [5.11, 5.85, 16.305], [8.38, 2.864, 18.712]]}, "structure_after_r2SCAN": {"cell_angstrom": [10.5, 10.5, 29.0], "elements": "O O O O O O Si Si O Si Si O Si Si O O O Si O O O O O Si O Si O O O O O O Si O O Si Si Si O Si O O O O Si O O O Si O O Si Si Si O Si O O O Si O Si O O O Si O O O Si O O O Hf O Hf O O Hf O O O O O Hf Hf O O O O O O Hf O Hf O O O O Hf O O O O O O Hf Hf Hf Hf O O Hf O O O Hf Hf O O O Hf O O O Hf Hf Hf O Hf O O O Hf Hf O O Hf O O O O O Hf O Zr O Zr Zr O O Zr O Zr Zr O Ti O O O O O O O O O Ti O", "tags": "010010110101110000001111100001100101110110010101000011100010001111111111211221122212122212112112111122211112121122222122212122222121121112112111111111111111111111111111", "positions_angstrom": [[6.141, 8.973, 7.336], [1.019, 5.825, 11.62], [9.391, 1.949, 9.096], [10.166, 5.298, 6.29], [1.02, 7.762, 9.875], [6.963, 2.756, 8.449], [8.35, 3.186, 9.16], [10.449, 0.291, 14.811], [1.742, 6.793, 5.518], [4.364, 8.679, 10.501], [8.683, 5.002, 6.896], [8.754, 0.491, 11.208], [8.844, 3.699, 12.047], [4.96, 1.747, 12.283], [5.403, 3.307, 6.491], [3.148, 7.397, 7.695], [1.824, 9.548, 8.019], [3.17, 6.574, 6.29], [3.683, 3.306, 8.469], [4.172, 9.455, 9.085], [5.792, 9.105, 11.164], [8.271, 2.615, 13.141], [9.207, 6.856, 10.727], [3.607, 3.333, 10.091], [4.422, 7.091, 10.204], [0.199, 6.823, 6.04], [8.494, 9.266, 6.612], [4.538, 7.1, 5.562], [6.724, 8.22, 5.041], [2.241, 3.907, 12.947], [4.113, 2.021, 10.91], [7.877, 6.436, 6.675], [0.592, 8.653, 8.606], [10.409, 3.473, 11.86], [10.077, 9.801, 9.09], [9.015, 0.418, 9.612], [0.255, 7.175, 11.159], [6.355, 8.786, 12.649], [7.638, 0.006, 8.85], [7.896, 6.404, 11.578], [5.155, 8.615, 13.741], [3.407, 5.007, 6.542], [8.854, 4.558, 8.47], [2.045, 3.654, 10.377], [5.357, 8.448, 5.979], [8.394, 5.191, 12.59], [4.016, 9.436, 6.321], [6.513, 1.504, 12.024], [8.147, 7.855, 5.83], [7.968, 3.675, 6.211], [6.979, 1.038, 6.503], [7.304, 10.127, 7.324], [3.393, 3.599, 14.019], [5.278, 5.768, 9.941], [7.203, 10.02, 13.261], [4.506, 4.257, 7.457], [0.11, 7.644, 7.442], [5.345, 5.358, 8.371], [7.338, 7.522, 12.584], [3.329, 9.028, 7.77], [9.567, 7.525, 5.062], [6.842, 2.643, 6.839], [8.036, 3.493, 10.689], [3.938, 1.33, 17.527], [3.216, 8.95, 11.61], [8.015, 0.865, 12.652], [4.529, 4.54, 10.677], [1.457, 10.395, 14.156], [6.765, 5.967, 10.525], [1.314, 4.238, 11.682], [0.21, 8.249, 12.375], [9.36, 0.613, 13.687], [10.674, 3.051, 23.453], [1.992, 6.011, 19.299], [3.544, 7.257, 19.361], [10.672, 9.741, 21.928], [5.423, 8.623, 21.64], [7.185, 4.918, 19.754], [5.553, 6.496, 19.442], [5.422, 5.901, 21.441], [5.423, 3.371, 21.631], [7.17, 3.052, 23.45], [10.714, 1.938, 19.53], [8.922, 8.626, 21.635], [5.287, 0.741, 19.156], [7.172, 4.49, 21.921], [10.675, 5.857, 23.393], [10.67, 0.608, 23.404], [7.153, -0.165, 19.738], [1.921, 8.621, 21.636], [5.448, 8.134, 18.196], [3.677, 9.958, 19.605], [1.922, 7.149, 23.024], [1.841, 10.027, 17.695], [2.436, 1.021, 16.21], [8.923, 3.376, 21.639], [0.294, 4.658, 19.668], [8.966, 4.874, 17.983], [2.97, 2.403, 14.966], [8.992, 6.266, 19.414], [5.43, 0.65, 21.444], [8.922, 5.904, 21.438], [3.669, 8.297, 23.455], [1.697, 7.43, 17.415], [5.197, 5.114, 18.087], [10.762, 7.299, 19.535], [7.062, 3.942, 17.835], [1.922, 1.902, 23.029], [10.685, 8.774, 18.074], [5.422, 7.15, 23.027], [3.614, 2.058, 19.862], [3.754, 9.867, 15.692], [10.674, 4.488, 21.921], [3.673, 5.854, 23.397], [1.927, 5.898, 21.439], [10.671, 8.298, 23.452], [3.672, 9.735, 21.926], [9.044, 5.755, 16.12], [7.172, 5.858, 23.396], [7.173, 8.299, 23.453], [8.923, 0.656, 21.444], [2.045, 0.934, 19.354], [1.924, 3.369, 21.635], [7.036, 6.071, 16.789], [3.674, 3.049, 23.452], [3.673, 4.487, 21.922], [8.922, 7.154, 23.023], [5.424, 1.904, 23.026], [3.675, 0.607, 23.396], [8.993, 0.79, 19.352], [1.918, 0.649, 21.446], [5.586, 3.721, 16.246], [10.7, 9.953, 19.78], [7.173, 9.741, 21.928], [10.476, 3.373, 18.063], [9.047, 9.985, 17.85], [9.216, 7.392, 17.463], [8.923, 1.903, 23.03], [2.584, 4.966, 17.624], [0.327, 1.326, 15.975], [7.177, 0.609, 23.404], [5.864, 2.627, 18.761], [6.086, -0.058, 17.367], [3.878, 3.397, 18.297], [6.133, 5.38, 14.375], [3.227, 9.403, 13.544], [3.518, 4.945, 14.906], [5.875, 10.206, 15.313], [3.557, 8.526, 17.655], [8.212, 3.935, 15.782], [1.852, 2.459, 17.78], [6.769, 3.406, 14.528], [7.421, 7.48, 19.476], [2.04, 5.971, 15.928], [7.336, 8.763, 17.69], [7.118, 8.733, 15.754], [10.893, 8.131, 14.184], [10.158, 9.282, 15.455], [4.297, 0.597, 13.184], [10.377, 6.505, 14.759], [0.375, 4.768, 16.466], [3.992, 6.995, 16.323], [6.552, 1.496, 14.966], [2.111, 7.687, 14.483], [4.804, 3.149, 13.246], [3.475, 4.648, 19.892], [5.367, 5.666, 15.956], [8.597, 2.429, 18.22]]}, "run_times": ["melt and quench of 2 cells with the learned potential PET-MAD, 64 runs (168 atoms): 2,771 to 4,837 s each on 4 vCPUs (AMD EPYC, Intel Xeon).", "r²SCAN relaxation, 128 runs (168 atoms): 106 to 725 s each on 16 vCPUs (AMD EPYC, Intel Xeon).", "HSE06 single point, 4 runs (168 atoms): 511 to 561 s each on 16 vCPUs (AMD EPYC)."]}